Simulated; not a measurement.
{"formula": "CaMg5Se6", "space_group": "C2/m", "property": "lattice thermal conductivity", "of": {"temperature_K": 600}, "method": {"name": "the phonons' Boltzmann equation with three-phonon, four-phonon and isotope scattering, and wave-like tunnelling between branches, on forces from r²SCAN", "program": "The DFT code, phono3py 4.13 and FourPhonon 1.3, with our own scripts for the force constants", "known_error": "In our tests near 300 K, some in PBEsol, crystals that were too anharmonic for this method or had imaginary modes came out at 0.3 to 4 times the measured value."}, "notes": ["Ca and Mg are ordered here on sites with like surroundings, over which a real sample may mix them at random. The conductivity is the ordered model's. Scattering by disorder is left out, so the disordered alloy's may be several times lower, above all where it mixes unlike masses.", "An element's sites are numbered in the order in which the structure lists them.", "Wavevectors q are in the reciprocal axes of the conventional cell.", "The remaining notes are on the crystal's structure and ground state.", "The gap in r²SCAN is typically 20 to 30% too narrow, by our tests."], "caution": "Some of these results are doubtful; see the notes after them.", "structure": {"cell": {"a": 6.803, "b": 11.792, "c": 6.801, "beta": 109.43}, "sites": [["Ca", "2a", 0, 0, 0], ["Mg", "2d", 0, 0.5, 0.5], ["Mg", "4g", 0, 0.3321, 0], ["Mg", "4h", 0, 0.166, 0.5], ["Se", "4i", 0.259, 0, 0.7401], ["Se", "8j", 0.2409, 0.327, 0.7446]], "relaxed_in": "r²SCAN", "starting_structure": "a calculated one from the Alexandria database"}, "values": {"conductivity_W_per_m_K": null}, "ground_state": {"method": "r²SCAN", "program": "dft", "energy_above_hull_meV_per_atom": 26, "magnetic_order": "none"}, "notes_on_the_results": {"notes": ["The conductivity isn't settled, since at 600 K the calculated widths of its phonons are on average 10.0% of their frequencies, and we trust this perturbation theory only up to 8%. Without four-phonon scattering, whose calculated rates are unsure once they are so high, the mean width would be 5.4%. The fitted force constants give no imaginary phonon.", "The solution itself came to 1.85 W/(m K), as a mean over directions. That and the figures below may be far off, and count as no values. In our tests, crystals that were too anharmonic mostly came out at 0.4 to 0.9 times their measured conductivities, but CuI at 4 times. The force constants were fitted to the forces in 118 randomly displaced supercells, with Born charges found by perturbation theory with r²SCAN.", "By direction, the solution came to 2.03 W/(m K) along a, 1.60 along b and 1.99 along c, and its principal values are 1.60, 1.86 and 2.09. The lowest lies along b.", "The heat capacity is 1.90 MJ/(m³ K). In displacements as large as classical thermal motion's, the cubic forces are 29% of the harmonic ones. The strongest bonds set that figure, which says little of a loosely held atom. Over all the modes, most of which carry little heat, the phonons' widths are on average 10.0% of their frequencies, and would be 5.4% without four-phonon scattering. Four-phonon collisions make 20% of the scattering of those that carry the heat.", "Half of the heat is carried by phonons below 60 cm⁻¹, and nine tenths below 131, in a spectrum that reaches 321. Half is carried by free paths of over 9.5 nm, in modes that hold 0.95% of the heat capacity. Half is carried by phonons that are faster than 2.8 km/s, and half by those that live longer than 3.2 ps. These medians follow whichever modes still carry the heat, so more scattering can raise them.", "By frequency, 35% of the heat is carried below 40 cm⁻¹, and from there, in steps of 20 cm⁻¹, the shares are 15, 16, 11, 9, 7, 2 and 0%, with 5% above 180. By branch, counted from the lowest at each wavevector, the first 6 carry 23, 25, 24, 2, 2 and 2%, and the other 30 together 23%.", "These are the 8 modes with the largest shares of the heat on this mesh of 810 wavevectors, each with its number of equivalent wavevectors, its frequency, speed and lifetime, and their joint share: branch 1 at q = (1/9, 0, −1/9), ×2, 21 cm⁻¹, 3.0 km/s, 100 ps, 5.0%; branch 2 at q = (1/9, 0, −1/9), ×2, 21 cm⁻¹, 3.0 km/s, 90 ps, 4.3%; branch 3 at q = (0, 0, 1/9), ×2, 32 cm⁻¹, 5.4 km/s, 28 ps, 4.2%; branch 2 at q = (1/9, 1/5, 0), ×4, 26 cm⁻¹, 3.1 km/s, 38 ps, 3.2%; branch 3 at q = (1/9, 0, 0), ×2, 31 cm⁻¹, 5.3 km/s, 22 ps, 3.2%; branch 2 at q = (1/9, 0, 1/9), ×2, 30 cm⁻¹, 3.1 km/s, 55 ps, 2.1%; branch 3 at q = (1/9, 1/5, −1/9), ×4, 47 cm⁻¹, 5.2 km/s, 7.2 ps, 1.7%; branch 3 at q = (0, 1/5, 0), ×2, 30 cm⁻¹, 5.3 km/s, 10 ps, 1.5%. The modes nearest Γ also stand for the longer waves that the mesh misses, so their shares, and those of the lowest frequencies, depend on the mesh. The four-phonon rates are sampled at random, so the lifetime and share of a mode that is scattered mostly that way can be far off.", "It would be 23% higher without four-phonon scattering, 1% higher with one isotope of each element, and the same by relaxation times. Tunnelling between modes gives 26% of it, or 0.48 W/(m K), which is left out of the shares of the heat above. Our own correction for the longest sound waves, which phono3py's mesh samples poorly, gives 9% of the conductivity. In grains of 100 nm, whose walls scatter every phonon, it is 1.52 W/(m K), or 82% as much. That includes 0.48 W/(m K) of tunnelling, which was calculated again with the walls' scattering added to the modes' widths. Of the heat in those grains, tunnelling aside, half is carried below 71 cm⁻¹ and nine tenths below 138, and the lowest three branches carry 64%. With tunnelling, the conductivity within such a grain is 1.57 W/(m K) along a, 1.45 along b and 1.56 along c. Tunnelling isn't calculated again for the mean values without four-phonon scattering and with one isotope of each element, but is held at 0.48 W/(m K).", "By the fitted force constants, the lowest optical mode at Γ is 94 cm⁻¹, with 97% of its kinetic energy on Se (70% on Se2 and 28% on Se1); and the lowest mode of the waves that double the cell, at q = (0, 0, 1/2), is 71 cm⁻¹, moving the atoms mostly along b, with 82% of its kinetic energy on Se (59% on Se2 and 23% on Se1). A mode can be low because its atoms are heavy, so these shares needn't show which atom is held most loosely.", "At 600 K its phonons are strongly damped. Heat then also shifts their frequencies, which is left out, and can change the value by a third or more. This cell is nearly made up of copies of a smaller one, whose branches it folds together, so tunnelling's share isn't settled. In our test, on structures that a learned potential relaxed and with its forces, practically pure MgO, Si and AlN in cells of 16 to 64 atoms got 11 to 25% less conductivity than in their own cells, and up to 22% of it counted as tunnelling, against under 1%.", "A separate calculation of its harmonic spectrum, by frozen waves, found no imaginary mode at its own wavevectors."]}, "run_times": {"this_property": ["Drawing of randomly displaced supercells: 2 s on 4 vCPUs (AMD EPYC).", "r²SCAN single point, 112 runs: from 6 s (36 atoms, 12 k-points) to 31 s (60 atoms, 9 k-points) on 16 vCPUs, summing to 26 min.", "r²SCAN single point, 10 runs (36 atoms): from 24 s to 29 s (both of those: 9 k-points) on 4 vCPUs (AMD EPYC), summing to 4.5 min.", "r²SCAN DFPT permittivity and Born charges with their ground state (12 atoms, 36 k-points, further k-points of its own for the field's response): 23 s on 16 vCPUs (AMD EPYC).", "phono3py and FourPhonon, phonon Boltzmann transport with three-phonon scattering and randomly sampled four-phonon processes, after a fit of force constants to given forces (12 atoms, 810 three-phonon q-points): 8.1 min on 16 vCPUs (AMD EPYC).", "Together these used 9.6 vCPU-hours."]}}